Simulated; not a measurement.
{"formula": "NbNiGe2", "space_group": "P4/nmm", "property": "orbital make-up of the electronic states", "method": {"name": "r²SCAN, with Löwdin's projections of the states", "program": "our DFT code", "known_error": "In our tests on 61 crystals, our DFT code and VASP agreed within 0.05 eV on a centre and 1 point on a share nine times in ten, but another choice of orbitals often changes a share by 10 to 60% of itself, and typically moves a centre by 0.1 eV, or by 0.3 for an early metal's d and 0.7 for a metal's p."}, "notes": ["Our DFT code projects the states on free atoms' orbitals, made orthogonal by Löwdin's method, and our own script averages over energy, so counts and shares are approximate.", "A shell's centre is the mean energy of the middle 80% of its filled states, over all its element's atoms, and its marks are the means around their 10% and 90% points. Its count includes its share of the bonds, so a formally empty shell has one too.", "Energies are from the Fermi level, and states are counted down to −12 eV, or −17 for Nb 4d, Ge 4s and Ge 4p. A shell may have gaps between its marks, so its centre is a mean and needn't be a level. Weight in a distant band can pull a mark far out, and the centre too.", "Densities of states are of both spins, and are converged to about 5%, except beside narrow peaks and in dips. Those at the Fermi level are averaged over about 0.1 eV, so beside a steep edge they take in its tail.", "The rest of the states lies in shells that aren't named, such as most elements' outer s, or in no orbital, as between the atoms. Most metals' empty p shells aren't projected on, so their neighbours' counts and shares take in part of that weight.", "The remaining notes are on the crystal's structure and ground state.", "r²SCAN can give a metal moments that are too large, or that the real one lacks, and can choose the wrong order."], "caution": "The crystal's structure or ground state is in some doubt; see the notes after the results.", "values": {"filled_shells": {"Nb 4d": {"electrons_per_atom": 4.4, "centre_eV": -2.68, "lower_mark_eV": -7.1, "upper_mark_eV": -0.5}, "Ni 3d": {"electrons_per_atom": 8.9, "centre_eV": -2.3, "lower_mark_eV": -4.1, "upper_mark_eV": -0.9}, "Ge 4s": {"electrons_per_atom": 1.3, "centre_eV": -9.41, "lower_mark_eV": -11.9, "upper_mark_eV": -4.6}, "Ge 4p": {"electrons_per_atom": 2.8, "centre_eV": -3.95, "lower_mark_eV": -8.0, "upper_mark_eV": -1.5}}, "states_at_the_fermi_level_per_eV_per_atom": 0.38, "mean_states_per_eV_per_atom_in_ranges_from_the_fermi_level": {"−1.5 to 0 eV": 0.7, "−0.3 to 0 eV": 0.32, "0 to 0.3 eV": 0.57, "0 to 1.5 eV": 0.36}, "shares_at_the_fermi_level_percent": {"Nb 4d": 47, "Ni 3d": 36, "Ge 4p": 13, "Ge 4s": 1, "the rest": 3}, "states_at_the_fermi_level_per_eV_per_atom_of_its_element": {"Nb 4d": 0.7, "Ni 3d": 0.53, "Ge 4s": 0.007, "Ge 4p": 0.1}}, "structure": {"origin_choice": 2, "cell": {"a": 3.66, "c": 8.854}, "sites": [["Nb", "2c", 0.25, 0.25, 0.2686], ["Ni", "2a", 0.75, 0.25, 0], ["Ge", "2b", 0.75, 0.25, 0.5], ["Ge", "2c", 0.25, 0.25, 0.8304]], "relaxed_in": "r²SCAN", "starting_structure": "a calculated one from the Open Quantum Materials Database"}, "ground_state": {"method": "r²SCAN", "program": "our DFT code", "energy_above_hull_meV_per_atom": 23, "magnetic_order": "antiferromagnetic", "kind_of_order_is_decided_in_this_method": false}, "notes_on_the_results": {"notes": ["Within 1.5 eV of the Fermi level the density of states, per eV and atom and averaged over about 0.1 eV, is highest (1.30) at the lower end of that range. Within 1.5 eV of the Fermi level it is lowest (0.13) at +0.75 eV.", "The remaining notes are on the crystal's structure and ground state.", "The magnetic order is undecided, since the lowest states are too close to rank with confidence."]}, "run_times": {"this_property": ["Our DFT code, r²SCAN single point with density of states (16 atoms, 300 k-points, 1,296-point k-mesh for the density of states, spin-polarised): 89 s on 16 vCPUs (AMD EPYC)."]}}